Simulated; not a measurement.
{"defect": "a vacancy of N", "place": "5.5 Å into the amorphous Si₃N₄ from interface 1, the metal face, (0001), of Al₀.₂₅Ga₀.₇₅N under Si₃N₄", "stack": "Si₃N₄ on the polar faces of Al₀.₂₅Ga₀.₇₅N", "series": ["the N vacancy in a stack of Si₃N₄ on the polar faces of Al₀.₂₅Ga₀.₇₅N, by its depth at interface 1, the metal face, (0001), of Al₀.₂₅Ga₀.₇₅N under Si₃N₄"], "model": "The clean cell has 292 atoms and is 11.5 × 11.5 Å in the plane. It repeats 12 Å of Al₀.₂₅Ga₀.₇₅N and 11 Å of amorphous Si₃N₄, with no vacuum. In the plane the Al₀.₂₅Ga₀.₇₅N has r²SCAN's lattice constant of GaN (a = 3.184 Å). About a quarter of each plane's cations are Al, at random, but its band edges are an ordered alloy's. The film is one small network of about 3.0 g/cm³, which stands in for the glass. 10% of its atoms are H, which its band edges and permittivity leave out. Interface 1 has ten Ga–N and three Al–N bonds to the film. Interface 2 has seven N–Si bonds to the film, with three threefold N atoms left unbonded to it. Both faces' bonding was chosen by counting electrons, to fill every bond and to offset the crystal's polarisation. In r²SCAN the highest filled level, which lies mostly on N in the film, is 0.5 eV over the channel's valence edge. The cell has one twofold N atom, five fourfold N atoms and one fivefold Si atom. The cell has the bonds of a model of Si₃N₄ on the polar faces of GaN. That is one of 48 networks that were annealed by switching bonds under a model of springs, with 21 H atoms on chosen sorts of site. The learned potential PET-MAD relaxed the lowest, and r²SCAN chose among eight for a low energy, a clean gap, a small field in the channel and a usual density. The cell was aged until 47 anneals and pushes with PET-MAD proposed nothing that r²SCAN put 0.01 eV lower. r²SCAN then relaxed its atoms and its period. A real interface has many local structures, and this is only one.", "method": "Plane-wave PAW DFT in our DFT code, with waves that fade out about a cutoff of 510 eV and end at 561, the one k-point (¼, ¼, ¼) and 0.01 eV of Gaussian smearing. The meta-GGA r²SCAN and the screened hybrid HSE06 each relaxed all the atoms, at a fixed lattice. The learned potential PET-MAD, which knows no charge, relaxed 72 starts near this site and proposed 19 forms. Rough neutral single points, and then the relaxed states' orbitals, suggested which charges could be stable with the Fermi level between about 0.3 and 5.0 eV on HSE06's scale below. No charge past ±4 was tried, nor past ±2 in a cell that differs from the clean one only by an O atom or an added H. r²SCAN relaxed the likeliest forms, and some that were built by rule, with the charge +3, +2, +1, 0, −1 or −2. In each charge that it held, it also relaxed any new form among the lowest two that another learned potential found from those forms and 32 or more distortions. That search had two rounds, whose starts and forms are counted together, repeats included. The second had more and other distortions, and handed up to twice as many forms to r²SCAN. HSE06 relaxed the lowest of them and further starts, with the charge +1, 0, −1 or −2. Each charge's lowest state was then solved again, in every functional, with a free spin and a search for lower electronic states. A charge counts only if it stays at the defect. Its periodic images are removed by this study's own solution of Komsa and Pasquarello's model, with a Gaussian charge and a fitted dipole between layers of calculated permittivity, lined up at the far atoms. As a check, HSE06 relaxed each state again in a cell of twice the area, without that search. A layer's band edges are calculated apart, in the same functional on a k-mesh, and lined up by the potential at its inner atoms. They are the bulk material's, and lack a thin layer's confinement, though a monolayer's are those of the lone sheet. A crystal's have r²SCAN's shift from spin–orbit coupling, which nothing else has, and a glass's lie in the tails of its bands. No energy has vibrations or temperature.", "known_errors": "Against 10 measured levels of dangling bonds at Si and SiC under SiO₂, HSE06 was 0.58 eV off on average (28% of the gap). That failed our check, as it did no better between like cases than predicting no change. On Si its +1/0 levels were on average 0.31 eV too low (28%), and its 0/−1 levels 0.13 eV too high (12%). On SiC those of a C adatom over a second-layer C, which may not be the measured centre, were 2.01 eV too high (62%). On the hollow site, which was tried afterwards, its +1/0 level was 0.43 eV too low (13%), and its 0/−1 level 0.92 eV too high (28%). Against 46 measured levels of main-group defects in bulk crystals, placed in the middle of such stacks' channels, HSE06 gave a value for 43, and was 0.13 eV off on average (7% of the gap). That missed our marks, but beat predicting no change between like cases. Against 24 measured levels of transition metals placed likewise, HSE06 was 0.18 eV off on average (13% of the gap). That passed our check. Against 9 measured levels in insulators, which are less surely assigned, HSE06 gave a value for 7, and was 0.54 eV off on average (8% of the insulator's calculated gap), mostly too low. That missed our marks, but beat predicting no change between like cases. Against 36 measured valence offsets at insulators, HSE06 was 0.73 eV off on average (36% of their size), mostly too low. That missed our marks, but beat predicting no change between like cases. HSE06's isotropic hyperfine couplings were a median of 22% from 9 measured ones. That missed our marks, but beat predicting no change between like cases. This stack's HSE06 barrier for holes from Al₀.₂₅Ga₀.₇₅N into amorphous Si₃N₄, at its (0001) face, is 0.83 eV (19% of the latter layer's calculated gap) under one laboratory's measurement. This stack's HSE06 barrier for electrons from Al₀.₂₅Ga₀.₇₅N into amorphous Si₃N₄, at its (0001) face, is 0.70 eV (94%) over one laboratory's measurement. At the nitride's K centre (a dangling bond on Si with three N behind it), HSE06 had the neutral's spin on that Si, as measured, at 6 of 6 sites, and the measured negative U at 2 of 6 sites (with no value at 1). The mean of its two levels was 1.22 eV too low (27% of the gap). This is no independent check. A 4×4 k-mesh moved r²SCAN's formation energies of seven defects by up to 0.03 eV (about 1%) in a stack on Si that is 12 Å wide, and a Si vacancy's by 0.18 eV (about 5%) in one of 11 Å. The search for forms had one round unless the method says two, and it can miss a lower one, above all in a glass. After one round, a harder search put some charge over 0.1 eV lower in r²SCAN in 18 of 70 random defects, by 0.55 eV on average (19% of those formation energies) and up to 1.3. After two, a third round did so in 8 of 50 others, by 0.47 eV on average (23% of those formation energies) and up to 1.0. A state with fewer than two unpaired electrons had our DFT code's light search for lower electronic states, and its standard one lowered none of 180 such states. In 139 defects, VASP's r²SCAN levels on the same structures differed by 0.02 eV on average (0.8% of the first layer's HSE06 gap).", "notes": ["In charge +1 the atoms ended in different forms in HSE06 and r²SCAN, so part of their difference is one of structure.", "In HSE06's charge +1, 0 and −1 one of the stack's own H atoms has left its bond (N155–H156), which makes another defect. Its energy and levels include that reaction.", "In HSE06 the valence band of amorphous Si₃N₄ reaches into the gap of Al₀.₂₅Ga₀.₇₅N, to 0.52 eV, so a level or a Fermi level under that lies in that band."], "conventions": "Edges, levels and orbitals count from each functional's own valence edge of Al₀.₂₅Ga₀.₇₅N, where that layer comes nearest to the defect. A formation energy has the Fermi level there, and exchanges atoms with N₂ molecules. Atoms keep their numbers in the clean stack. The near atoms' places count from the defect's centre, with z across the layers. Each is at its periodic image nearest that, so a bond may cross the cell's edge. An IAO charge is an atom's charge in our DFT code's intrinsic atomic orbitals. A distortion includes any shift of whole layers against each other, which so small a cell can exaggerate.", "the_site_in_the_clean_stack_in_HSE06": {"atoms": [{"atom": "N255", "bonds_angstrom": ["Si 1.649", "Si 1.752", "Si 1.762"], "bond_angles_degrees": [104.9, 120.0, 135.1], "iao_charge": -1.11}], "distances_between_its_neighbours_angstrom": [2.7, 2.95, 3.25]}, "band_edges_eV": {"HSE06": {"Al₀.₂₅Ga₀.₇₅N": {"valence": 0.0, "conduction": 3.72}, "amorphous Si₃N₄": {"valence": 0.52, "conduction": 4.96}}, "HISS": {"Al₀.₂₅Ga₀.₇₅N": {"valence": 0.0, "conduction": 4.6}, "amorphous Si₃N₄": {"valence": 0.46, "conduction": 5.74}}, "TASK": {"Al₀.₂₅Ga₀.₇₅N": {"valence": 0.0, "conduction": 3.68}, "amorphous Si₃N₄": {"valence": 0.59, "conduction": 5.1}}, "r²SCAN": {"Al₀.₂₅Ga₀.₇₅N": {"valence": 0.0, "conduction": 2.9}, "amorphous Si₃N₄": {"valence": 0.6, "conduction": 4.16}}, "G₀W₀ from HSE06, in the bulk crystal, on HSE06's scale, with no like correction to the defect's levels": {"known_error": "G₀W₀'s edges aren't shown to be better than the hybrids'. It has no vertex terms or vibrations, its gap of Si is 1.41 eV, or 26% over the 1.12 measured at room temperature, and a start from r²SCAN made seven crystals' gaps 6 to 15% narrower.", "Al₀.₂₅Ga₀.₇₅N": {"valence": -0.83, "conduction": 3.66}}}, "lowest held charges as the Fermi level rises through the gap of Al₀.₂₅Ga₀.₇₅N": {"HSE06": ["+1", "−1"], "HISS": ["+1", "−1"], "TASK": ["+1", "−1"], "r²SCAN": ["+1", "−1"]}, "charge_transition_levels": [{"charges": "+1/0", "eV": {"HSE06": 3.21, "HISS": 3.72, "TASK": 2.85, "r²SCAN": 2.55}, "against Al₀.₂₅Ga₀.₇₅N": {"in the gap": ["HSE06", "HISS", "TASK", "r²SCAN"]}, "in_HSE06": {"both_charges_can_be_the_lowest": false, "mass_weighted_distortion_angstrom_root_u": 7.8, "note": "The two charges differ in their bonds, so the distortion and any relaxation energy include that rebonding, which may have a barrier.", "from the edges of Al₀.₂₅Ga₀.₇₅N, eV": {"over_valence": 3.21, "under_conduction": 0.51}, "from the edges of amorphous Si₃N₄, eV": {"over_valence": 2.69, "under_conduction": 1.75}, "at the fixed atoms of charge 0": {"vertical_level_eV": 0.72, "relaxation_energy_eV": 2.49}, "eV in a cell of twice the area": 3.18}}, {"charges": "+1/−1", "eV": {"HSE06": 2.56, "HISS": 3.0, "TASK": 2.22, "r²SCAN": 1.99}, "against Al₀.₂₅Ga₀.₇₅N": {"in the gap": ["HSE06", "HISS", "TASK", "r²SCAN"]}, "in_HSE06": {"both_charges_can_be_the_lowest": true, "mass_weighted_distortion_angstrom_root_u": 9.1, "note": "The two charges differ in their bonds, so the distortion and any relaxation energy include that rebonding, which may have a barrier.", "from the edges of Al₀.₂₅Ga₀.₇₅N, eV": {"over_valence": 2.56, "under_conduction": 1.16}, "from the edges of amorphous Si₃N₄, eV": {"over_valence": 2.04, "under_conduction": 2.41}, "eV in a cell of twice the area": 2.58}}, {"charges": "0/−1", "eV": {"HSE06": 1.9, "HISS": 2.27, "TASK": 1.6, "r²SCAN": 1.42}, "against Al₀.₂₅Ga₀.₇₅N": {"in the gap": ["HSE06", "HISS", "TASK", "r²SCAN"]}, "in_HSE06": {"both_charges_can_be_the_lowest": false, "mass_weighted_distortion_angstrom_root_u": 4.9, "note": "The two charges differ in their bonds, so the distortion and any relaxation energy include that rebonding, which may have a barrier.", "from the edges of Al₀.₂₅Ga₀.₇₅N, eV": {"over_valence": 1.9, "under_conduction": 1.82}, "from the edges of amorphous Si₃N₄, eV": {"over_valence": 1.38, "under_conduction": 3.06}, "at the fixed atoms of charge 0": {"vertical_level_eV": 3.11, "relaxation_energy_eV": 1.21}, "at the fixed atoms of charge −1": {"vertical_level_eV": 0.68, "relaxation_energy_eV": 1.22}, "eV in a cell of twice the area": 1.97}}], "U = E(q+1) + E(q−1) − 2E(q), in eV, by q": {"0": {"HSE06": -1.31, "HISS": -1.45, "TASK": -1.25, "r²SCAN": -1.13}}, "charge_states": [{"charge": "+1", "formation_energy_eV": {"HSE06": -0.43, "HISS": -0.52, "r²SCAN": 0.24}, "in_HSE06": {"net_spin_moment_mu_B": 0, "atoms": [{"atom": "Si197", "bonds_angstrom": {"N285": 1.711, "N277": 1.78, "N242": 1.865, "Si207": 2.32}, "bond_angles_degrees": [85.4, 88.9, 94.0, 108.7, 132.2, 138.0], "iao_charge": 1.01, "iao_charge_in_the_clean_stack": 1.48}, {"atom": "Si207", "bonds_angstrom": {"N260": 1.676, "N171": 1.751, "N282": 1.805, "Si197": 2.32}, "bond_angles_degrees": [84.6, 103.2, 104.7, 116.4, 123.2, 123.7], "iao_charge": 1.2, "iao_charge_in_the_clean_stack": 1.48}, {"atom": "Si225", "bonds_angstrom": {"N287": 1.664, "N262": 1.691, "N275": 1.703, "N169": 1.923}, "bond_angles_degrees": [95.1, 109.3, 109.6, 110.7, 112.5, 118.8], "iao_charge": 1.5, "iao_charge_in_the_clean_stack": 1.5}, {"atom": "N155", "bonds_angstrom": {"Si215": 1.736, "Si231": 1.768, "Ga150": 2.023}, "bond_angles_degrees": [86.4, 124.6, 128.8], "iao_charge": -1.04, "iao_charge_in_the_clean_stack": -0.91}, {"atom": "H156", "bonds_angstrom": {"N242": 1.015}, "iao_charge": 0.34, "iao_charge_in_the_clean_stack": 0.32}], "distances_across_the_defect_angstrom": {"Si197–Si207": 2.32, "Si197–Si225": 4.37, "Si207–Si225": 4.67}, "new_bonds_angstrom": {"H156–N242": 1.02, "N169–Si225": 1.92, "Si197–Si207": 2.32}, "broken_bonds_angstrom": {"N155–H156": 2.36}, "largest_move_of_a_host_atom_angstrom": {"within 5 Å": 1.34, "beyond": 1.15}, "localised_orbitals": [{"eV": 4.48, "spin": "both", "filling": 0.0, "share_on_the_near_atoms": 0.62, "largest_shares": {"Si197": 0.25, "Si207": 0.1, "N242": 0.06, "N171": 0.05}}], "included_correction_for_periodic_images_eV": 0.15, "near_atoms_angstrom": {"Si197": [0.87, 1.29, -0.14], "Si207": [0.0, 0.58, 1.89], "N260": [-0.34, -1.03, 2.24], "N242": [0.25, 1.63, -1.87], "N287": [-0.92, -2.45, 0.12], "Si233": [0.32, -2.29, 1.31], "N282": [-1.28, 1.82, 1.58], "N285": [2.4, 1.08, -0.88], "N245": [1.82, -2.04, 0.54], "H156": [-0.57, 1.35, -2.39], "Si225": [-0.84, -2.48, -1.54], "N277": [0.66, 3.02, 0.24], "N247": [-3.16, -0.16, 0.19], "N275": [0.78, -2.35, -2.03], "N262": [-1.98, -1.41, -2.17], "Si228": [-2.88, 1.44, 0.91], "N171": [1.22, 1.0, 3.07], "N169": [-1.07, -4.28, -2.19], "N155": [-1.75, 2.56, -4.03], "Si215": [-3.31, 2.22, -3.36], "Si231": [-1.89, 4.15, -3.27], "Ga150": [-1.2, 2.11, -5.93]}}, "change of HSE06's formation energy in a cell of twice the area, eV": 0.02, "higher_forms_without_the_electronic_search": {"r²SCAN": [{"eV_higher": 0.04, "net_spin_moment_mu_B": 0, "new_bonds_angstrom": {"N169–Si225": 1.94, "Si197–Si207": 2.32}}, {"eV_higher": 0.55, "net_spin_moment_mu_B": 0, "new_bonds_angstrom": {"N169–Si225": 1.92, "N173–Si207": 1.79, "Si197–Si233": 2.46, "Si223–N250": 2.2}, "broken_bonds_angstrom": {"Si233–N279": 3.3}}]}}, {"charge": "0", "formation_energy_eV": {"HSE06": 2.78, "HISS": 3.21, "r²SCAN": 2.79}, "in_HSE06": {"net_spin_moment_mu_B": 1, "atoms": [{"atom": "Si197", "bonds_angstrom": {"N285": 1.729, "N277": 1.848, "N242": 1.9, "Si207": 2.366}, "bond_angles_degrees": [83.6, 86.1, 86.4, 102.4, 126.7, 149.7], "iao_charge": 0.88, "iao_charge_in_the_clean_stack": 1.48}, {"atom": "Si207", "bonds_angstrom": {"N260": 1.679, "N171": 1.754, "N282": 1.804, "Si197": 2.366}, "bond_angles_degrees": [85.9, 102.0, 111.9, 115.9, 118.4, 122.9], "iao_charge": 1.19, "iao_charge_in_the_clean_stack": 1.48}, {"atom": "Si225", "bonds_angstrom": {"N262": 1.701, "N287": 1.708, "N275": 1.725}, "bond_angles_degrees": [103.2, 109.0, 115.8], "iao_charge": 1.19, "iao_charge_in_the_clean_stack": 1.5}, {"atom": "N155", "bonds_angstrom": {"Si215": 1.729, "Si231": 1.792, "Ga150": 2.013}, "bond_angles_degrees": [86.2, 126.1, 128.2], "iao_charge": -1.04, "iao_charge_in_the_clean_stack": -0.91}, {"atom": "H156", "bonds_angstrom": {"N242": 1.02}, "iao_charge": 0.33, "iao_charge_in_the_clean_stack": 0.32}], "distances_across_the_defect_angstrom": {"Si197–Si207": 2.37, "Si197–Si225": 2.8, "Si207–Si225": 3.68}, "new_bonds_angstrom": {"H156–N242": 1.02, "Si197–Si207": 2.37}, "broken_bonds_angstrom": {"N155–H156": 2.13}, "largest_move_of_a_host_atom_angstrom": {"within 5 Å": 1.06, "beyond": 0.13}, "hirshfeld_spins": {"Si225": 0.28, "Si197": 0.16, "Si207": 0.12, "N275": 0.06}, "hyperfine_couplings_MHz": [{"atom": "Si225", "isotope": "Si-29", "isotropic": -367.6, "principal_values": [-437.7, -332.7, -332.5]}, {"atom": "Si207", "isotope": "Si-29", "isotropic": -183.8, "principal_values": [-220.9, -165.8, -164.8]}, {"atom": "Si197", "isotope": "Si-29", "isotropic": 127.0, "principal_values": [99.2, 135.9, 145.8]}, {"atom": "N242", "isotope": "N-14", "isotropic": 18.6, "principal_values": [15.6, 15.6, 24.4]}], "localised_orbitals": [{"eV": 1.05, "spin": "up", "filling": 1.0, "share_on_the_near_atoms": 0.85, "largest_shares": {"Si225": 0.23, "Si197": 0.15, "Si207": 0.11, "N275": 0.06}}, {"eV": 2.77, "spin": "down", "filling": 0.0, "share_on_the_near_atoms": 0.87, "largest_shares": {"Si225": 0.25, "Si197": 0.18, "Si207": 0.13, "N242": 0.05}}], "included_correction_for_periodic_images_eV": -0.01, "near_atoms_angstrom": {"Si197": [0.68, 1.03, -0.31], "Si225": [-0.49, -1.34, -1.21], "Si207": [-0.01, 0.56, 1.91], "N287": [-0.87, -2.35, 0.12], "N260": [-0.34, -1.03, 2.32], "N285": [2.28, 0.91, -0.94], "N242": [0.26, 1.61, -2.07], "Si233": [0.31, -2.3, 1.38], "N282": [-1.3, 1.79, 1.63], "N245": [1.8, -2.06, 0.57], "N277": [0.58, 2.82, 0.17], "N262": [-1.89, -1.09, -2.14], "N275": [0.79, -2.19, -1.99], "H156": [-0.55, 1.47, -2.67], "N247": [-3.19, -0.13, 0.2], "Si228": [-2.9, 1.46, 0.94], "N171": [1.22, 1.0, 3.08], "N155": [-1.78, 2.55, -4.04], "Si215": [-3.34, 2.26, -3.36], "Si231": [-1.88, 4.17, -3.27], "Ga150": [-1.2, 2.11, -5.92]}}, "change of HSE06's formation energy in a cell of twice the area, eV": -0.01, "higher_forms_without_the_electronic_search": {"HSE06": [{"eV_higher": 0.08, "net_spin_moment_mu_B": 1, "new_bonds_angstrom": {"H156–N242": 1.02, "N173–Si207": 1.87, "Si197–Si225": 2.53}, "broken_bonds_angstrom": {"N155–H156": 2.1}}], "r²SCAN": [{"eV_higher": 0.11, "net_spin_moment_mu_B": 1, "new_bonds_angstrom": {"H156–N242": 1.02, "N173–Si207": 1.87, "Si197–Si225": 2.53}, "broken_bonds_angstrom": {"N155–H156": 2.1}}, {"eV_higher": 0.5, "net_spin_moment_mu_B": 1, "new_bonds_angstrom": {"N173–Si207": 1.89, "Si197–Si225": 2.5}}]}}, {"charge": "−1", "formation_energy_eV": {"HSE06": 4.68, "HISS": 5.48, "r²SCAN": 4.21}, "in_HSE06": {"net_spin_moment_mu_B": 0, "atoms": [{"atom": "Si197", "bonds_angstrom": {"N285": 1.723, "N242": 1.848, "Si225": 2.309, "Si207": 2.331}, "bond_angles_degrees": [83.7, 98.8, 104.5, 118.3, 121.5, 129.7], "iao_charge": 0.68, "iao_charge_in_the_clean_stack": 1.48}, {"atom": "Si207", "bonds_angstrom": {"N260": 1.723, "N171": 1.76, "N282": 1.813, "Si197": 2.331}, "bond_angles_degrees": [96.4, 98.5, 106.8, 114.7, 120.0, 121.9], "iao_charge": 1.14, "iao_charge_in_the_clean_stack": 1.48}, {"atom": "Si225", "bonds_angstrom": {"N262": 1.715, "N287": 1.721, "N275": 1.736, "Si197": 2.309}, "bond_angles_degrees": [102.3, 104.3, 106.6, 108.9, 116.4, 117.2], "iao_charge": 1.14, "iao_charge_in_the_clean_stack": 1.5}, {"atom": "N155", "bonds_angstrom": {"Si215": 1.728, "Si231": 1.8, "Ga150": 1.999}, "bond_angles_degrees": [86.1, 125.9, 128.2], "iao_charge": -1.03, "iao_charge_in_the_clean_stack": -0.91}, {"atom": "H156", "bonds_angstrom": {"N242": 1.022}, "iao_charge": 0.32, "iao_charge_in_the_clean_stack": 0.32}, {"atom": "N277", "bonds_angstrom": {"Si194": 1.651, "Si226": 1.658}, "bond_angles_degrees": [130.9], "iao_charge": -1.19, "iao_charge_in_the_clean_stack": -1.11}], "distances_across_the_defect_angstrom": {"Si197–Si225": 2.31, "Si197–Si207": 2.33, "Si207–Si225": 3.67}, "new_bonds_angstrom": {"H156–N242": 1.02, "Si197–Si207": 2.33, "Si197–Si225": 2.31}, "broken_bonds_angstrom": {"N155–H156": 2.13, "Si197–N277": 2.9}, "largest_move_of_a_host_atom_angstrom": {"within 5 Å": 1.1, "beyond": 1.0}, "localised_orbitals": [{"eV": 1.05, "spin": "both", "filling": 1.0, "share_on_the_near_atoms": 0.8, "largest_shares": {"Si197": 0.18, "Si225": 0.13, "Si207": 0.1, "N275": 0.07}}, {"eV": 5.24, "spin": "both", "filling": 0.0, "share_on_the_near_atoms": 0.42, "largest_shares": {"Si197": 0.14, "Si207": 0.04, "Si225": 0.04, "N282": 0.03}}], "included_correction_for_periodic_images_eV": 0.08, "near_atoms_angstrom": {"Si197": [0.62, 0.48, -0.52], "Si207": [0.05, 0.63, 1.74], "Si225": [-0.47, -1.41, -1.27], "N260": [-0.34, -0.97, 2.26], "N242": [0.21, 1.62, -1.92], "N287": [-0.88, -2.39, 0.09], "N285": [2.25, 0.82, -0.97], "Si233": [0.29, -2.28, 1.35], "N282": [-1.27, 1.86, 1.53], "N245": [1.78, -2.04, 0.53], "H156": [-0.59, 1.56, -2.54], "N262": [-1.92, -1.17, -2.16], "N247": [-3.17, -0.1, 0.18], "N275": [0.77, -2.34, -2.04], "N277": [0.77, 3.24, 0.36], "Si228": [-2.87, 1.5, 0.91], "N171": [1.24, 1.02, 2.98], "Si194": [0.61, 3.27, -1.29], "Si226": [-0.36, 3.39, 1.56], "N155": [-1.76, 2.52, -4.04], "Si215": [-3.33, 2.25, -3.36], "Si231": [-1.83, 4.13, -3.24], "Ga150": [-1.2, 2.08, -5.91]}}, "change of HSE06's formation energy in a cell of twice the area, eV": 0.06, "higher_forms_without_the_electronic_search": {"HSE06": [{"eV_higher": 0.19, "net_spin_moment_mu_B": 0, "new_bonds_angstrom": {"H156–N242": 1.02, "Si197–Si207": 2.31, "Si197–Si225": 2.48}, "broken_bonds_angstrom": {"N155–H156": 2.08}}], "r²SCAN": [{"eV_higher": 0.19, "net_spin_moment_mu_B": 0, "new_bonds_angstrom": {"H156–N242": 1.02, "Si197–Si207": 2.31, "Si197–Si225": 2.49}, "broken_bonds_angstrom": {"N155–H156": 2.09}}, {"eV_higher": 0.23, "net_spin_moment_mu_B": 0, "new_bonds_angstrom": {"H156–N242": 1.02, "N169–Si225": 1.96, "N175–Si207": 1.72, "N175–Si216": 2.1, "Si197–N282": 1.9, "Si203–N285": 1.8, "Si207–Si209": 2.32}, "broken_bonds_angstrom": {"N155–H156": 2.42, "N175–Si209": 3.11, "Si197–N285": 3.3, "Si207–N282": 4.5}}, {"eV_higher": 0.37, "net_spin_moment_mu_B": 0, "new_bonds_angstrom": {"Si197–Si207": 2.34, "Si197–Si225": 2.31}, "broken_bonds_angstrom": {"Si197–N277": 2.88}}]}}], "to_add_to_HSE06's_formation_energies_eV": {"with N from amorphous Si₃N₄ that is in equilibrium with the element Si": -1.57}, "charges_tried_and_not_held": {"HSE06": {"−2": "an electron lay in the stack's own empty states, wholly or in part"}, "r²SCAN": {"+3": "a hole lay in the stack's own filled states, wholly or in part", "+2": "a hole lay in the stack's own filled states, wholly or in part", "−2": "an electron lay in the stack's own empty states, wholly or in part"}}, "agreement_of_the_functionals": {"formation_energies_of_one_sign": "2 of 3"}, "levels_in_a_second_code_eV": {"about": "Single points in VASP 6.6.1, at 600 eV in r²SCAN and 450 eV in HSE06, on the same structures, in the lowest of the spins tried and with no test of where the charge lies, with the same correction, and lined up with our DFT code's band edges by the middle of the clean cell's gap.", "r²SCAN": {"+1/0": 2.53, "+1/−1": 1.97, "0/−1": 1.4}}, "run_times": ["r²SCAN relaxation in our DFT code, 31 runs (291 to 292 atoms): 58 to 1,289 s each on 16 vCPUs (AMD EPYC, Intel Xeon, Intel Xeon Platinum 8259CL).", "search of the defect's forms with the learned potential PET-MAD, 2 runs (291 atoms): 598 to 665 s each on 16 vCPUs (AMD EPYC).", "r²SCAN single point with a search for lower states in our DFT code, 2 runs (291 to 292 atoms): 137 to 207 s each on 16 vCPUs (AMD EPYC, Intel Xeon 6975P-C).", "r²SCAN rough single points on the proposed forms in our DFT code, 6 runs (291 atoms): 39 to 263 s each on 16 vCPUs (AMD EPYC, Intel Xeon, Intel Xeon 6975P-C).", "relaxations with a learned potential, and not DFT, 6 runs (291 atoms): 9 to 16 s each on one shared H100.", "r²SCAN single point with a search for lower states in our DFT code, 2 runs (291 atoms): 12 to 14 s each on one H100.", "HSE06 relaxation in our DFT code, 5 runs (291 to 292 atoms): 342 to 888 s each on 16 vCPUs (AMD EPYC, Intel Xeon).", "HSE06 single point with a search for lower states in our DFT code (292 atoms): 37 s on one H200.", "HSE06 relaxation in our DFT code, 3 runs (291 atoms): 496 to 1,345 s each on 32 vCPUs (AMD EPYC, Intel Xeon).", "HSE06 single point with a search for lower states in our DFT code, 6 runs (291 atoms): 710 to 1,702 s each on 32 vCPUs (AMD EPYC, Intel Xeon).", "HISS single point with a search for lower states in our DFT code, 3 runs (291 atoms): 747 to 1,403 s each on 32 vCPUs (AMD EPYC, AMD EPYC 9755, Intel Xeon).", "HISS single point with a search for lower states in our DFT code (292 atoms): 59 s on one H200.", "TASK single point with a search for lower states in our DFT code, 4 runs (291 to 292 atoms): 134 to 356 s each on 16 vCPUs (AMD EPYC).", "HSE06 relaxation in our DFT code (584 atoms): 32 s on one H200.", "HSE06 relaxation in our DFT code, 3 runs (583 atoms): 52 to 92 s each on one H100."]}